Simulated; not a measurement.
{"formula": "BaLaAuTe3", "space_group": "Cmcm", "property": "surface energy and band edges", "of": {"face": "(0 1 0)", "termination": "Ba, with 2 Te at 1.52 Å beneath it as cut"}, "method": {"name": "r²SCAN+rVV10 on a slab, with HSE06 for the band edges that are marked so", "program": "dft", "known_error": "In our tests on ten faces, ionisation energies were on average 0.4 eV off in HSE06 and 0.8 in r²SCAN, and up to 1.1 and 1.7 too low (MgO), and seven faces' affinities 0.3 and 0.4 eV off on average, and up to 0.9 and 1.2; the surface energy is untested."}, "notes": ["The cut parts a slightly buckled plane of atoms, and a face that ends in the whole plane can have very different values.", "The cut breaks 14.9 Ba–Te (3.47 to 4.01 Å) bonds per nm², for the two new faces together.", "The slab is bare and stoichiometric. A learned potential (PET-OMat) chose its cut and starting positions, from which r²SCAN+rVV10 relaxed it, with its middle held. A reconstruction may have been missed.", "The remaining notes are on the crystal's structure and ground state.", "Without spin–orbit coupling, a narrow gap in r²SCAN+rVV10 of a compound of Sb, Te, Hg or Tl can be too wide as well as too narrow.", "With spin–orbit coupling a gap in r²SCAN+rVV10 is usually too narrow, so it needn't be nearer the real one than the gap without."], "structure": {"cell": {"a": 4.558, "b": 15.025, "c": 11.762}, "sites": [["Ba", "4c", 0, 0.2461, 0.25], ["La", "4a", 0, 0, 0], ["Au", "4c", 0, 0.5333, 0.25], ["Te", "4c", 0, 0.92, 0.25], ["Te", "8f", 0, 0.3553, 0.5614]], "relaxed_in": "r²SCAN+rVV10", "starting_structure": "a calculated one from the Alexandria database", "slab": {"atoms": 36, "thickness_A": 22.5, "surface_cell": {"a": 4.56, "b": 11.76, "gamma": 90.0}}}, "values": {"surface_energy_J_per_m2": 0.52, "ionisation_energy_eV": 3.11, "electron_affinity_eV": 2.0, "ionisation_energy_hse06_eV": 3.28, "electron_affinity_hse06_eV": 1.9, "gap_at_face_eV": 1.11, "tensile_surface_stress_averaged_over_directions_N_per_m": -0.3, "outer_atoms_move_out_from_slab_middle_A": {"Ba": -0.63}}, "ground_state": {"method": "r²SCAN+rVV10", "program": "dft", "energy_above_hull_meV_per_atom": 0, "magnetic_order": "none"}, "notes_on_the_results": {"notes": ["The values leave out spin–orbit coupling, which takes the crystal's gap from 1.11 to 0.96 eV, and can move both band edges."]}, "run_times": {"this_property": ["The learned potential PET-OMat, first guess at the structure, which DFT may not use (12 atoms): 7 s on 4 vCPUs (AMD EPYC).", "The learned potential PET-OMat, screening and relaxations of candidate slabs, 3 runs (at most 128 atoms): from 29 s (1 face) to 4.0 min (14 faces) on 16 vCPUs (Intel Xeon), summing to 5.2 min.", "r²SCAN+rVV10 relaxation in a fixed cell, 6 runs (cell with vacuum): from 27 s (24 atoms, 8 k-points, 5 steps) to 97 s (72 atoms, 4 k-points, 6 steps) on 16 vCPUs (AMD EPYC), summing to 5.1 min.", "r²SCAN+rVV10 single point, 9 runs: from 12 s (24 atoms, 30 k-points) to 59 s (48 atoms, 14 k-points, cell with vacuum) on 16 vCPUs (AMD EPYC), summing to 4.3 min.", "r²SCAN+rVV10 single point, 4 runs: from 19 s (12 atoms, 32 k-points) to 53 s (24 atoms, 8 k-points, cell with vacuum) on 4 vCPUs (AMD EPYC), summing to 2.5 min.", "r²SCAN+rVV10 single point with band energies, 3 runs (cell with vacuum): from 68 s (36 atoms, 21 k-points, bands at 18 k-points) to 2.3 min (72 atoms, 4 k-points, bands at 12 k-points) on 16 vCPUs (AMD EPYC), summing to 5.6 min.", "r²SCAN+rVV10 single point with band energies, 2 runs (12 atoms, bands at 1 k-point): 14 s (24 k-points) and 15 s (48 k-points) on 4 vCPUs (AMD EPYC).", "HSE06 single point with band energies (12 atoms, 48 k-points, bands at 2 k-points): 25 s on 32 vCPUs (AMD EPYC).", "HSE06 single point, 3 runs (cell with vacuum): from 78 s (24 atoms, 8 k-points) to 3.3 min (48 atoms, 4 k-points) on 16 vCPUs (AMD EPYC), summing to 7.0 min.", "Together these used 7.7 vCPU-hours.", "These runs were for 3 cuts of its faces together."]}}